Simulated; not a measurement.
{"subject": "Diffusion of one Ti adatom on W(110) under 3% of biaxial compression", "series": ["Adatoms on W(110) under 3% of biaxial compression, in which the adatom changes", "Ti adatoms on W(110), under strain, in which the biaxial strain changes"], "substrate": "The cell has W₆₄ and one adatom, in 10.62 × 10.62 Å at 109°, and is 22.2 Å high. It was cut from the bcc crystal (a = 3.162 Å in r²SCAN+rVV10), with close-packed rows along x, and its lowest 32 atoms are held. The clean slab was relaxed in each semilocal method, also from one random shake, which found nothing lower by over 0.02 eV. No other reconstruction was tried, whatever the real face does.", "method": {"r²SCAN+rVV10": "Plane-wave PAW in the DFT code, with a cutoff of 450 eV (the middle of a smooth one), 3 × 3 k-points centred on Γ, Gaussian smearing of 0.15 eV extrapolated to zero, and a dipole correction. Spin is collinear, with a free moment. Each site and saddle is converged to 0.03 eV/Å on DFT's own forces, and each saddle's DFT curvature along its path is negative or nearly zero, unless a doubt says otherwise. Forces had an SCF tolerance of 1e-6 eV an atom, which is looser than the default. Each energy had the default, and the program's search for lower electronic states.", "PBEsol": "Converged in the same way at its own lattice constant (-0.2%), with a cutoff of 420 eV. Its points began at r²SCAN+rVV10's, and it had no search of its own for other sites or paths.", "RPBE": "Converged in the same way at its own lattice constant (+1.1%), with a cutoff of 420 eV. Its points began at r²SCAN+rVV10's, and it had no search of its own for other sites or paths.", "search": "The learned potential PET-MAD-S v1.6.0 and then PET-OMAD-S v1.0.0, corrected to this case's 9 r²SCAN+rVV10 points, proposed the structures. From 6 unlike places it found 1 site and traced 2 paths between sites, and 2 exchanges with one surface atom, of which DFT followed the lowest if it came within about 0.6 eV of the hops. Every energy here is DFT's, but which sites a saddle joins, and the stability of each point in other directions, rest on that corrected potential. An exchange that DFT didn't follow can still end far below the adatom's lowest site.", "left_out": "The energies have no zero-point or thermal part, and no spin–orbit coupling. The cell is neutral, and the surface has no defects but those named."}, "known_errors": ["No measurement on a strained, capped, alloyed or partly covered metal was compared. Against 87 measured barriers on flat faces, mostly of metals, r²SCAN+rVV10's median error is 26% (0.08 eV), more often too high than too low, which misses our mark of 20%. Between cases that share an adatom or a substrate and differ by over 0.1 eV, it has the right order in 169 of 186 pairs, with a mean error of 47% of the mean difference. The measurements have errors too, and those of different laboratories sometimes differ severalfold. On the 67 that all three have, the median errors are 25% in r²SCAN+rVV10, 26% in PBEsol and 19% in RPBE.", "Against 26 measured adsorption energies of metal atoms, nearly all on metals, r²SCAN+rVV10's median error is 26% (0.53 eV; always guessing the measured median gives 15%), and it binds too strongly in 21. That misses our mark of 10%.", "A harder search from other starts, begun on another potential, was made for 24 random cases of this sort. It changed none of 31 barriers by over 0.03 eV, and 2 more had a value in only one of the searches. Rearranged structures are only met by chance, and it met one over 0.1 eV below the usual search's lowest in 1 of those cases. In one its lowest site was 1.6 eV (20%) higher.", "In 15 random cases on flat metals, two more layers with a finer k-mesh and more vacuum changed barriers by a mean of 0.01 eV (2% of their mean size) and at most 0.03 eV, and adsorption energies by a mean of 0.04 eV (1% or less of their mean size) and at most 0.14 eV. In 1 case the larger cell gave no barrier. In one more the two cells' lowest sites were unlike structures, 2.8 eV apart.", "In 11 random cases on flat metals, a wider cell changed barriers by a mean of 0.01 eV (3% of their mean size) and at most 0.07 eV, and adsorption energies by a mean of 0.04 eV (1% of their mean size) and at most 0.11 eV. In one more the two cells' lowest sites were unlike structures, 1.1 eV apart."], "meanings": "An adsorption energy is from the clean slab and the free atom, and is negative where the atom binds. A barrier for hopping is the highest saddle on the lowest route that was found from the adatom's lowest site to a copy of it, less that site's energy. A structure counts as rearranged, and not as a site, if an atom of the slab has left its place, or if the adatom lies over 2 Å below where it would touch the slab from above (by covalent radii).", "energies_eV": {"barrier for hopping, in the easiest direction": {"r²SCAN+rVV10": 0.456, "PBEsol": 0.454, "RPBE": 0.443}, "adsorption energy": {"r²SCAN+rVV10": -5.075, "PBEsol": -5.785, "RPBE": -4.891}}, "agreement_between_methods": ["The barrier for hopping spans 0.013 eV among these 3 methods, or 3% of their mean size.", "The adsorption energy spans 0.894 eV among these 3 methods, or 17% of their mean size.", "They agree on the sign of each energy that more than one of them gives."], "rates_per_second": {"about": "At 25, 100, 250 and 400 °C, for crossing one copy of that saddle from the site that its barrier counts from, by transition-state theory with no tunnelling or recrossing. Every method takes r²SCAN+rVV10's prefactors, which treat the adatom alone, on a held slab, as a quantum harmonic oscillator. The prefactors haven't been checked against measurements, and an error of 0.1 eV in a barrier changes a rate 49-fold at 25 °C and 5.6-fold at 400 °C.", "hopping, in the easiest direction": {"prefactor": "3.3e12, 3.3e12, 3.3e12, 3.3e12 (from vibrations of 2.6, 4.3 and 7.9 THz at the site, and 3.6 and 7.5 THz across the saddle)", "r²SCAN+rVV10": "6.5e4, 2.3e6, 1.3e8, 1.3e9", "PBEsol": "7.0e4, 2.4e6, 1.4e8, 1.3e9", "RPBE": "1.1e5, 3.4e6, 1.8e8, 1.6e9", "fastest_over_slowest": "1.7, 1.5, 1.3, 1.3"}}, "routes_in_r²SCAN+rVV10": {"barrier for hopping, in the easiest direction": "Routes of this height span the whole plane. On the corrected potential one of them has 1 move, of 2.7 Å, and advances by (2.7, 0.0) Å."}, "sites_and_saddles_in_r²SCAN+rVV10": {"lowest site": {"place": "a long bridge (the lattice's own site)", "nearest_neighbours_A": "2 W at 2.57, 2 W at 2.90", "height_over_the_clean_slab's_outermost_atom_A": 2.04, "most_displaced_atom_of_the_slab": "W, by 0.08 Å", "adatom's_Bader_charge_e": 0.87, "adatom's_Hirshfeld_moment_muB": 1.21, "cell's_moment_muB": 1.39, "change_in_the_work_function_eV": -0.98, "atoms_around_the_adatom_A": "Ti 0.00 0.00 0.00; W -0.90 -1.27 -2.04; W 0.90 1.27 -2.04; W -1.75 1.23 -1.96; W 1.75 -1.23 -1.96; W 0.00 0.00 -4.27; W -3.55 -1.23 -2.03; W -0.02 3.76 -2.03; W 0.03 -3.76 -2.03; W 3.55 1.23 -2.03"}, "saddle of the hop": {"energy_over_the_lowest_site_eV": 0.456, "place": "a short bridge", "nearest_neighbours_A": "2 W at 2.52", "height_over_the_clean_slab's_outermost_atom_A": 2.08, "most_displaced_atom_of_the_slab": "W, by 0.07 Å", "adatom's_Bader_charge_e": 0.87, "adatom's_Hirshfeld_moment_muB": 1.32, "cell's_moment_muB": 1.42, "change_in_the_work_function_eV": -1.0, "adatom's_rough_share_of_the_motion_along_the_path": 0.97, "atoms_around_the_adatom_A": "Ti 0.00 0.00 0.00; W -0.44 1.30 -2.12; W 0.44 -1.30 -2.12; W 2.19 1.23 -2.03; W -2.19 -1.23 -2.03; W -3.08 1.26 -2.04; W 3.08 -1.26 -2.05"}}, "clean_surface": {"work_function_eV": {"r²SCAN+rVV10": 5.13, "PBEsol": 5.03, "RPBE": 4.82}, "top_layer's_d_band_centre_from_the_Fermi_level_eV": {"r²SCAN+rVV10": {"W": -0.04}}}, "free_atom": {"moment_muB": {"r²SCAN+rVV10": 4.0, "PBEsol": 4.0, "RPBE": 3.7}, "note": "Each is that method's lowest state, while the real atom has 2 unpaired electrons (by ASE's table)."}, "run_times": ["r²SCAN+rVV10 relaxation of a bulk metal in the DFT code (1 atoms): 9 s on 8 vCPUs (AMD EPYC).", "r²SCAN+rVV10 relaxation of a clean slab (64 atoms): 330 s on 16 vCPUs (AMD EPYC).", "search for sites and paths on the learned potential PET-MAD-S v1.6.0 (65 atoms): 247 s on 8 vCPUs (AMD EPYC).", "r²SCAN+rVV10 single points that steer the search in the DFT code, 3 runs (65 atoms): 14 to 18 s each on one H100.", "search for sites and paths on the learned potential PET-OMAD-S v1.0.0, corrected to the DFT points so far, 3 runs (65 atoms): 50 to 116 s each on 8 vCPUs (AMD EPYC, Intel Xeon).", "r²SCAN+rVV10 points that settle a minimum, and its search for lower states, in the DFT code (65 atoms): 34 s on one H100.", "r²SCAN+rVV10 points that settle a saddle, and its search for lower states, in the DFT code (65 atoms): 47 s on one H100.", "r²SCAN+rVV10 single point of a clean slab, with the search for lower states, in the DFT code (64 atoms): 688 s on 16 vCPUs (AMD EPYC).", "r²SCAN+rVV10 states of a free atom in the DFT code (1 atoms): 146 s on 8 vCPUs (AMD EPYC).", "r²SCAN+rVV10 single points for the adatom's vibrations in the DFT code, 2 runs (65 atoms): 31 to 34 s each on one H100.", "PBEsol relaxation of a bulk metal in the DFT code (1 atoms): 8 s on 8 vCPUs (AMD EPYC).", "PBEsol relaxation of a clean slab, 2 runs (64 atoms): 25 to 230 s each on 16 vCPUs (AMD EPYC, Intel Xeon 6975P-C).", "PBEsol single point of a clean slab, with the search for lower states, in the DFT code (64 atoms): 453 s on 16 vCPUs (Intel Xeon).", "PBEsol states of a free atom in the DFT code (1 atoms): 24 s on 8 vCPUs (AMD EPYC).", "PBEsol points that settle a minimum, and its search for lower states, in the DFT code (65 atoms): 28 s on one H100.", "PBEsol points that settle a saddle, and its search for lower states, in the DFT code (65 atoms): 59 s on one H100.", "RPBE relaxation of a bulk metal in the DFT code (1 atoms): 7 s on 8 vCPUs (AMD EPYC).", "RPBE relaxation of a clean slab, 2 runs (64 atoms): 37 to 636 s each on 16 vCPUs (Intel Xeon, Intel Xeon Platinum 8375C).", "RPBE single point of a clean slab, with the search for lower states, in the DFT code (64 atoms): 576 s on 16 vCPUs (Intel Xeon).", "RPBE states of a free atom in the DFT code (1 atoms): 65 s on 8 vCPUs (AMD EPYC).", "RPBE points that settle a minimum, and its search for lower states, in the DFT code (65 atoms): 31 s on one H100.", "RPBE points that settle a saddle, and its search for lower states, in the DFT code (65 atoms): 31 s on one H100."]}